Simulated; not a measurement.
{"formula": "FeNi2", "space_group": "C2/m", "property": "magnetic moments under pressure", "method": {"name": "r²SCAN, from cells of slightly less and more volume with the shape and atoms relaxed, at 0 K", "program": "dft", "known_error": "In our tests of r²SCAN on three strongly magnetic metals, the net moment's fall with pressure was within 12% of the measured one in two of them, but three times too small in YFe₂, and in 29 crystals whose d ln m/d ln V was 1 or more, another meta-GGA found no magnetic order in half, and typically differed by a factor of two in the rest."}, "notes": ["The remaining notes are on the crystal's structure and ground state.", "r²SCAN puts the magnetic metals Cr, Fe and Co too low in energy beside many of their compounds, so one that has been made can seem unstable, most of all where that element is among its competing phases.", "r²SCAN can give a metal moments that are too large, or that the real one lacks, and can choose the wrong order."], "structure": {"cell": {"a": 10.856, "b": 2.502, "c": 5.003, "beta": 103.78}, "sites": [["Fe", "4i", 0.1595, 0, 0.0845], ["Ni", "4i", 0.1698, 0, 0.5911], ["Ni", "4i", 0.4989, 0, 0.2581]], "relaxed_in": "r²SCAN", "starting_structure": "a calculated one from the Alexandria database"}, "values": {"log_moment_slope_with_log_volume": 0.5, "hydrostatic_bulk_modulus_GPa": 201}, "ground_state": {"method": "r²SCAN", "program": "dft", "energy_above_hull_meV_per_atom": 62, "magnetic_order": "ferromagnetic"}, "notes_on_the_results": {"notes": ["With 2% less and more volume (steps of 0.02 in ln V), and the shape and atoms relaxed, in the same magnetic order, the pressure changes by +4.20 and −3.83 GPa, which is a bulk modulus of 201 GPa. Each 1% of volume changes a by 0.35%, b by 0.35% and c by 0.32%, and the angles too.", "The integral of the spin density's size, which is 1.66 μB per atom, changes by −1.03% when squeezed and by +0.98% when stretched, so d ln m/d ln V is 0.50. The net moment changes by −0.036 and +0.033 μB per formula unit.", "The remaining notes are on the crystal's structure and ground state.", "Another structure of this formula, one from Alexandria in space group I4_1/amd, lies 47 meV per atom below the crystal."]}, "run_times": {"this_property": ["r²SCAN relaxation in a fixed cell, 9 runs (6 atoms, 1,440 k-points, spin-polarised): from 35 s (2 steps) to 84 s (3 steps) on 16 vCPUs (Intel Xeon), summing to 8.0 min."]}}